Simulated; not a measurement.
{"formula": "RbKTe2", "space_group": "P-62m", "property": "relaxed structure and formation energy", "method": {"name": "r²SCAN+rVV10", "program": "dft", "known_error": "On compounds with a large volume per atom in our tests, it missed measured formation enthalpies by 0.06 eV per atom and volumes by 1.7% on average. Its competing phases and elements may have used any of our builds. Put on one zero, their energies agreed within 0.13 meV per atom in nine of ten, but about one magnetic run in fifty ended in another state."}, "notes": ["A learned potential took the relaxation's first steps, and DFT finished it. No distortion of lower symmetry was looked for, except any that an order of spins or orbitals brings, so the crystal may be unstable against one.", "The values with spin–orbit coupling rest on a further run, with no atom moved. All the others leave it out.", "The hull is built from a list of measured and predicted phases of these elements, in the same method. Most of those were relaxed by a learned potential and then loosely by DFT, which in a few left the potential's cell as it was.", "A label such as Te1 counts that element's sites, in the structure's order.", "The formation energy is relative to bcc Rb, bcc K and trigonal Te.", "Our list of phases has no other structure of this formula, so none was compared.", "Without spin–orbit coupling, a narrow gap in r²SCAN+rVV10 of a compound of Sb, Te, Hg or Tl can be too wide as well as too narrow.", "With spin–orbit coupling a gap in r²SCAN+rVV10 is usually too narrow, so it needn't be nearer the real one than the gap without."], "caution": "Some of these results are doubtful; see the notes after them.", "values": {"formation_energy_eV_per_atom": -0.996, "energy_above_hull_meV_per_atom": 28, "cohesive_energy_eV_per_atom": 2.69, "band_gap_eV": 0.67, "gap_is_direct": false, "least_direct_gap_eV": 1.18, "density_g_per_cm3": 3.55, "volume_Å3_per_atom": 44.36, "magnetic_order": "none", "formation_energy_with_spin_orbit_eV_per_atom": -0.991, "band_gap_with_spin_orbit_eV": 0.44, "least_direct_gap_with_spin_orbit_eV": 1.03, "dimensions_of_bonding": 3, "is_polar": false, "nearest_neighbours_Å": {"Te–Te": 2.79, "K–Te": 3.57, "Rb–Te": 3.65}, "neighbours": {"Rb": "6 Te (2 at 3.65 and 4 at 3.68 Å)", "K": "6 Te (4 at 3.57 and 2 at 3.62 Å)", "Te1": "1 Te at 2.81 Å, 3 K at 3.62 Å and 3 Rb at 3.65 Å", "Te2": "1 Te at 2.79 Å, 3 K at 3.57 Å and 3 Rb at 3.68 Å"}, "lowest_mixture_of_other_formulas": [{"formula": "K2Te2", "space_group": "Pbam", "share_of_atoms": 0.5, "formation_energy_eV_per_atom": -1.014, "structure_is_by_analogy": true}, {"formula": "Rb2Te2", "space_group": "Pbam", "share_of_atoms": 0.5, "formation_energy_eV_per_atom": -1.033, "structure_is_from": "the Materials Project"}], "energy_above_that_mixture_meV_per_atom": 28}, "structure": {"cell": {"a": 9.664, "c": 6.582}, "sites": [["Rb", "3f", 0.3484, 0, 0], ["K", "3g", 0.6805, 0, 0.5], ["Te", "2e", 0, 0, 0.2136], ["Te", "4h", "1/3", "2/3", 0.2877]], "relaxed_in": "r²SCAN+rVV10", "before_relaxation": {"source": "a calculated one, made by putting other elements into a structure from the Materials Project or the Crystallography Open Database and relaxing it with the learned potential PET-OMat", "space_group": "P-62m", "cell": {"a": 9.903, "c": 6.623}, "sites": [["Rb", "3f", 0.345, 0, 0], ["K", "3g", 0.6777, 0, 0.5], ["Te", "2e", 0, 0, 0.2146], ["Te", "4h", "1/3", "2/3", 0.2868]]}}, "notes_on_the_results": {"notes": ["With a gap as narrow as this crystal's, r²SCAN+rVV10 can put the wrong valley lowest, as it does in Ge.", "The relaxed crystal is itself among the listed phases, one from OQMD.", "No moments survive from a start with parallel spins.", "The band gap is indirect, from Γ to A. The least direct gap lies at H."]}, "run_times": {"relaxation_and_ground_state": ["r²SCAN+rVV10 single point, 2 runs (12 atoms, 36 k-points): 18 s and 38 s (spin-polarised) on 4 vCPUs.", "r²SCAN+rVV10 relaxation (12 atoms, 45 k-points, 7 steps): 5 s on one H100 GPU.", "r²SCAN+rVV10 relaxation (12 atoms, 96 k-points, 5 steps): 28 s on 4 vCPUs (AMD EPYC 9R45).", "r²SCAN+rVV10 single point with band energies, 2 runs (12 atoms, 80 k-points): 25 s (bands at 9 k-points) and 34 s (bands at 35 k-points) on 4 vCPUs (Intel Xeon 6975P-C).", "r²SCAN+rVV10+SOC single point with band energies, 2 runs (12 atoms, 36 k-points): 37 s (with a search for the band edges over many further k-points) and 38 s (bands at 8 k-points) on 16 vCPUs (AMD EPYC).", "Together these used 30 vCPU-minutes and 5 s of an H100."]}}